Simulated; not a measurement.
{"formula": "Ni3C", "space_group": "R-3c", "property": "lattice thermal conductivity", "of": {"temperature_K": 300}, "method": {"name": "the phonons' Boltzmann equation with three-phonon, four-phonon and isotope scattering but none by electrons, and wave-like tunnelling between branches, on forces from r²SCAN", "program": "The DFT code, phono3py 4.13 and FourPhonon 1.3, with our own scripts for the force constants", "known_error": "In our test on six metals, against the lattice's part in published calculations that have the electrons' scattering, three came within 15% and three were about 2 to 4 times too high, and four carbides and nitrides that we checked for their high values were 4 to 9 times too high."}, "notes": ["The conductivity is a mean over directions, for the perfect lattice as it is at 0 K, whether or not that survives to this temperature.", "The force constants were fitted to the forces in 108 randomly displaced supercells, without the long-range forces of Born charges, which need a gap.", "In r²SCAN the crystal has no gap, or one of under 0.1 eV. Heat that electrons carry, which is most of a good metal's, is left out, and so is their scattering of phonons. In our test, InAs, InSb and black phosphorus, whose calculated gaps are under 0.1 eV, came within 13% of their measured conductivities. Cu, TiC and θ-TaN came within 15% of the lattice's part in published calculations that have that scattering, but W was 4 times as high. Al was about 2 to 3.5 times as high as published even without it. TiN, HfN, TaC and NbC, which were checked for their high values, were 4 to 9 times as high as published lattice parts.", "The strongest bonds set the cubic forces' share, which says little of a loosely held atom.", "The carriers' medians are weighted by the heat that each mode carries, and that of the free path needn't be the product of the other two. These medians follow whichever modes still carry the heat, so more scattering can raise them.", "Branches are counted from the lowest at each wavevector.", "The phonons' mesh has 1,089 wavevectors, and a listed mode's share of the heat is that of all its equivalent wavevectors together. The modes nearest Γ also stand for the longer waves that the mesh misses, so their shares, and those of the lowest frequencies, depend on the mesh.", "Tunnelling between branches is in the conductivity, and is left out of the shares of the heat and of the medians. Tunnelling isn't calculated again for any figure in grains, with one isotope or without four-phonon scattering.", "The grains' walls are taken to scatter every phonon.", "The heat capacity and the diffusivity too are the vibrations' alone.", "The supercells' electrons are smeared by 0.2 eV, which weakens any anomaly that comes from the Fermi surface.", "Wavevectors q are in the reciprocal axes of the conventional cell."], "values": {"conductivity_W_per_m_K": 6.6, "conductivity_by_axis_W_per_m_K": {"a": 6.1, "b": 6.1, "c": 7.5}, "isotopically_pure_conductivity_W_per_m_K": 6.8, "conductivity_in_100_nm_grains_W_per_m_K": 5.5, "lattice_thermal_diffusivity_mm2_per_s": 1.9, "isochoric_heat_capacity_MJ_per_m3_K": 3.53, "heat_carriers": {"median_free_path_nm": 9.6, "median_speed_km_per_s": 2.4, "median_lifetime_ps": 4.2, "percent_of_heat_capacity_that_carries_half_the_heat": 3.3}, "frequency_below_which_heat_is_carried_cm-1": {"50%": 98, "90%": 237}, "percent_of_heat_by_frequency_cm-1": {"0 to 100": 51, "100 to 200": 34, "200 to 300": 7, "300 to 400": 1, "400 to 500": 0, "500 to 600": 0, "600 to 700": 7}, "percent_of_heat_by_branch": {"1": 19, "2": 20, "3": 23, "4": 3, "5": 3, "6": 3, "7 to 24": 29}, "modes_that_carry_the_most_heat": [{"branch": 3, "at": "q = (1/11, 0, 0)", "equivalent_wavevectors": 6, "frequency_cm-1": 46, "speed_km_per_s": 5.9, "lifetime_ps": 22, "percent_of_heat": 5.9}, {"branch": 2, "at": "q = (1/11, 0, 0)", "equivalent_wavevectors": 6, "frequency_cm-1": 26, "speed_km_per_s": 3.4, "lifetime_ps": 28, "percent_of_heat": 2.5}, {"branch": 1, "at": "q = (1/11, 0, 0)", "equivalent_wavevectors": 6, "frequency_cm-1": 21, "speed_km_per_s": 2.9, "lifetime_ps": 35, "percent_of_heat": 2.3}, {"branch": 3, "at": "q = (1/11, 0, 1/3)", "equivalent_wavevectors": 6, "frequency_cm-1": 69, "speed_km_per_s": 5.4, "lifetime_ps": 8.3, "percent_of_heat": 1.8}, {"branch": 3, "at": "q = (0, 1/11, 1/3)", "equivalent_wavevectors": 6, "frequency_cm-1": 72, "speed_km_per_s": 5.6, "lifetime_ps": 7.4, "percent_of_heat": 1.7}, {"branch": 3, "at": "q = (0, 0, 1/3)", "equivalent_wavevectors": 2, "frequency_cm-1": 52, "speed_km_per_s": 5.8, "lifetime_ps": 15, "percent_of_heat": 1.7}, {"branch": 3, "at": "q = (1/11, 1/11, 1/3)", "equivalent_wavevectors": 12, "frequency_cm-1": 92, "speed_km_per_s": 4.8, "lifetime_ps": 6.0, "percent_of_heat": 1.6}, {"branch": 3, "at": "q = (1/11, 1/11, 0)", "equivalent_wavevectors": 6, "frequency_cm-1": 78, "speed_km_per_s": 5.3, "lifetime_ps": 7.7, "percent_of_heat": 1.4}], "heat_capacity_weighted_anharmonic_linewidth_percent_of_frequency": 1.2, "cubic_forces_at_classical_thermal_displacements_percent_of_harmonic": 20, "four_phonon_percent_of_heat_carrying_phonons_scattering": 15, "tunnelling_percent_of_conductivity": 5}, "structure": {"cell": {"a": 4.552, "c": 12.815}, "sites": [["Ni", "18e", 0.3274, 0, 0.25], ["C", "6b", 0, 0, 0]], "relaxed_in": "r²SCAN", "starting_structure": "a calculated one from the Materials Project"}, "ground_state": {"method": "r²SCAN", "program": "dft", "energy_above_hull_meV_per_atom": 76, "magnetic_order": "none"}, "notes_on_the_results": {"notes": ["The conductivity would be 23% higher without four-phonon scattering, and unchanged in the relaxation-time approximation.", "Our own correction for the longest sound waves, which phono3py's mesh samples poorly, gives 9% of the conductivity.", "A separate calculation of its harmonic spectrum, by frozen waves, found no imaginary mode at its own wavevectors."]}, "run_times": {"this_property": ["Drawing of randomly displaced supercells: 1 s on 4 vCPUs (AMD EPYC).", "r²SCAN single point, 112 runs: from 10 s (24 atoms, 80 k-points) to 50 s (40 atoms, 112 k-points) on 16 vCPUs, summing to 47 min.", "phono3py and FourPhonon, phonon Boltzmann transport with three-phonon scattering and randomly sampled four-phonon processes, after a fit of force constants to given forces (8 atoms, 1,089 three-phonon q-points): 3.0 min on 16 vCPUs (AMD EPYC).", "Together these used 13 vCPU-hours."]}}